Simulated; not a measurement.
{"formula": "Sr2ZnSi2O7", "space_group": "P-42_1m", "property": "point defect", "of": {"defect": "O vacancy", "site": ["O", "4e", 0.3603, 0.8603, 0.7432]}, "method": {"name": "HSE06 supercell at one k-point, with the atoms held where r²SCAN left them after a search in PBEsol, and corrected for its size", "program": "VASP 6.6.1, with our DFT code for the band gap and the permittivities, and pydefect 0.10.1 for the correction", "known_error": "Seven anion vacancies' levels were 0.5 eV from measured ones on average."}, "notes": ["Only the nearest neighbours are listed, so longer bonds may be left out.", "The remaining notes are on the crystal's structure and ground state.", "The gap in r²SCAN is typically 20 to 30% too narrow, by our tests."], "caution": "Some of these results are doubtful; see the notes after them.", "values": {"host_band_gap_eV": 5.81, "stable_charges": [2, 0], "further_charges_may_be_stable": true, "transition_levels": [{"charges": "+2/0", "above_valence_band_eV": 2.89, "below_conduction_band_eV": 2.92}]}, "structure": {"cell": {"a": 8.002, "c": 5.169}, "sites": [["Sr", "4e", 0.1655, 0.6655, 0.4931], ["Zn", "2a", 0, 0, 0], ["Si", "4e", 0.3613, 0.8613, 0.0529], ["O", "2c", 0, 0.5, 0.8393], ["O", "4e", 0.3603, 0.8603, 0.7432], ["O", "8f", 0.0799, 0.1903, 0.8012]], "relaxed_in": "r²SCAN", "starting_structure": "a calculated one from the Materials Project"}, "ground_state": {"method": "r²SCAN", "program": "our DFT code", "energy_above_hull_meV_per_atom": 0, "magnetic_order": "none"}, "notes_on_the_results": {"notes": ["Charges from +2 to 0 were calculated, in a supercell of 48 atoms whose images lie 9.5 Å apart. There, at one mean-value k-point, away from Γ, VASP relaxed eight defect structures with PBEsol, and then, with r²SCAN, the best at each charge that the defect held. A relaxation stops, often at its first step in the second functional, once it is predicted to gain under 4 meV more in the first or 8 meV in the second, and that gain is counted. One that runs out of steps may have up to 50 meV left. The size correction (after Kumagai and Oba) uses a static permittivity of 6.9 to 8.8 by axis. Of two sites it is on the one that is lowest at a charge of +2, by 2.14 eV in PBEsol. Its other charges were started only there, and on another site its levels may differ.", "VASP then ran HSE06 on three of the defect's structures and on the perfect cell, with the atoms held. Those are the states that were stable in r²SCAN or might become so, and the hybrid hasn't tested any other charge. The valence-band top is the perfect cell's highest level, moved by r²SCAN's step from its k-point to the true top, and the gap of 5.8 eV is HSE06's by our DFT code.", "As the Fermi level rises through the gap, the defect's charge goes from +2 to 0. (+2/0) lies 2.89 eV above the valence-band top and 2.92 eV below the conduction-band bottom. It takes more than one electron at once (negative U), and there the charge +1 lies 0.11 eV higher. No negative state was found to be stable in the gap.", "Counting from the valence-band top, the study from r²SCAN's energies, in the same gap, has (+2/+1) at 2.74 eV; (+1/0) at 2.77 eV.", "At a charge of +2, one Si atom nearby moves 1.6 Å away from the site, and then has 4 O at 1.58 to 1.72 Å. At a charge of 0, its nearest Si (at first 1.60 Å away) moves about 0.1 Å inwards.", "It didn't settle on every site, so a lower one may have been missed. No run was made at a negative charge, since the search stops where PBEsol shows no level of the defect's own for more electrons, so such a state isn't ruled out.", "HSE06 often makes so wide a gap too narrow, by a few tenths of an eV or, in the widest, by over 2 eV, so levels may lie further from one edge or both than is given, and one just inside the true gap may be missed."]}, "run_times": {"this_property": ["Our DFT code, r²SCAN single point (24 atoms, 24 k-points): 7 s on 4 vCPUs (AMD EPYC 9R45).", "Our DFT code, HSE06 single point (24 atoms, 16 k-points): 37 s on 16 vCPUs (Intel Xeon).", "Our DFT code, r²SCAN single point with band energies (24 atoms, 54 k-points, bands at 4 k-points): 20 s on 4 vCPUs (Intel Xeon).", "Our DFT code, r²SCAN DFPT Γ-point phonons, permittivity and Born charges with their ground state (24 atoms, 24 k-points, further k-points of its own for the field's response): 2.5 min on 4 vCPUs (Intel Xeon 6975P-C).", "pydefect, finite-size charge corrections, 10 runs: 1 to 3 s each on 4 vCPUs (AMD EPYC), summing to 20 s.", "Its runs, timed or not, include those on the perfect crystal, and the semilocal search for the defect's structures."]}}